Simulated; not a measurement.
{"formula": "ScTi2O5", "space_group": "Cc", "property": "magnetic ground state among collinear orders", "method": {"name": "r²SCAN+U (U = 1.4 eV on Ti)", "program": "dft", "known_error": "On oxides and halides with a U in our tests, it told rightly whether a magnet has a net moment or is an antiferromagnet in 158 of 184, missed measured ordered moments by 0.3 μB on average, and gave an order to 10 of 11 that really have none. Its competing phases and elements may have used one too. Put on one zero, their energies agreed within 0.13 meV per atom in nine of ten, but about one magnetic run in fifty ended in another state."}, "notes": ["The moments are spins alone, and a site's is that within a sphere whose radius is about 0.4 of its atom's shortest bond.", "A label such as Ti2 counts that element's sites, in the structure's order.", "A U can give moments to a compound with one d electron that really has none, as it does the metal SrVO₃, and VO₂, whose ions really pair.", "With a U, an order of the d orbitals can distort a crystal far more than it really does."], "caution": "Some of these results are doubtful; see the notes after them.", "structure": {"cell": {"a": 10.246, "b": 5.257, "c": 7.182, "beta": 111.27}, "sites": [["Sc", "4a", 0, 0.0037, 0], ["Ti", "4a", 0.1308, 0.4928, 0.2175], ["Ti", "4a", 0.3664, 0.0014, 0.7769], ["O", "4a", 0.0739, 0.3414, 0.9331], ["O", "4a", 0.1972, 0.1568, 0.6645], ["O", "4a", 0.3073, 0.3276, 0.3299], ["O", "4a", 0.4158, 0.1449, 0.0501], ["O", "4a", 0.493, 0.2875, 0.7489]], "relaxed_in": "r²SCAN+U (U = 1.4 eV on Ti)", "starting_structure": "a calculated one from the Alexandria database"}, "values": {"magnetic_order": "ferromagnetic", "kind_of_order_is_decided_in_this_method": true, "net_moment_μB_per_formula_unit": 1.0, "magnetisation_T": 0.13, "site_moments_μB": {"Ti2": 0.07, "Ti1": 0.62}, "list_of_orders": [{"order": "parallel spins", "energy_meV_per_magnetic_atom": 0}, {"order": "spins opposed in none of the Ti1–Ti1 pairs at 3.59 Å, all at 5.26 Å, half at 5.68 Å and half at 5.76 Å", "energy_meV_per_magnetic_atom": 1.3}, {"order": "spins opposed in none of the Ti1–Ti1 pairs at 3.59 Å, none at 5.26 Å, all at 5.68 Å and all at 5.76 Å", "energy_meV_per_magnetic_atom": 1.5}, {"order": "spins opposed in half of the Ti1–Ti1 pairs at 3.59 Å, none at 5.26 Å, half at 5.68 Å and 1/6 at 5.76 Å", "energy_meV_per_magnetic_atom": 5.6}, {"order": "spins opposed in all of the Ti1–Ti1 pairs at 3.59 Å, none at 5.26 Å, all at 5.68 Å and 1/3 at 5.76 Å", "energy_meV_per_magnetic_atom": 11.2}]}, "ground_state": {"method": "r²SCAN+U", "program": "dft", "energy_above_hull_meV_per_atom": 18}, "notes_on_the_results": {"notes": ["By their coarse meshes of k-points, the list's energies can be several meV off.", "The crystal's relaxation began in space group C2/c with 16 atoms in the primitive cell, and didn't keep that symmetry.", "This is the lowest state found from 11 collinear starts. The list's distances and energies, per magnetic atom, are from rougher runs with fewer k-points, on the structure relaxed from parallel spins. With the full k-points, and relaxed only where that promised a gain, the best other state lies 1.3 meV per magnetic atom higher. The list leaves out further states, from +6.4 up. The atoms that count as magnetic here are half of the Ti.", "The electrons with a U may settle in several states, and this is the lowest that a search found in this cell. The orbitals with a U have less symmetry than the starting structure, and the atoms were free to follow. A run that starts from free atoms' orbitals, with high parallel spins, ends instead in a metal. Before DFT's relaxation, which may have begun from a structure that a learned potential had relaxed, that lies 2 meV per atom above the lowest state that a search of the orbitals finds."]}}